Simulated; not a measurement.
{"formula": "Sc2Pt2Ga", "space_group": "C2/c", "property": "electric field gradients and quadrupole couplings", "method": {"name": "r²SCAN", "program": "dft", "known_error": "These runs use's own PAW data, which differ from the ground state's."}, "notes": ["The gradients are for atoms at rest. Vzz is the tensor's principal value of largest size. A coupling is the size of eQVzz/h, for the isotope's tabulated quadrupole moment Q (Stone, IAEA, INDC(NDS)-0833, 2021).", "Spin–orbit coupling is left out, which can move the gradients at and beside Pt. In our tests it moved some heavy elements' by next to nothing, and Bi's in Bi₂Se₃ by over half.", "We haven't compared a gradient at Pt with measurement, so the known error doesn't cover it."], "caution": "Some of these results are doubtful; see the notes after them.", "structure": {"cell": {"a": 9.579, "b": 5.274, "c": 7.411, "beta": 106.41}, "sites": [["Sc", "8f", 0.1545, 0.145, 0.1506], ["Pt", "8f", 0.1297, 0.3716, 0.4966], ["Ga", "4e", 0, 0.7043, 0.25]], "relaxed_in": "r²SCAN", "starting_structure": "a calculated one from the Alexandria database"}, "values": {"sites": {"Sc": {"Vzz_1e21_V_per_m2": 1.72, "asymmetry": 0.75, "isotope": "45Sc", "quadrupole_coupling_size_MHz": 9.16, "highest_NQR_line_MHz": 1.84}, "Pt": {"Vzz_1e21_V_per_m2": 34.5, "asymmetry": 0.67, "Vzz_axis": "at 76° to its shortest bond (to Ga)"}, "Ga": {"Vzz_1e21_V_per_m2": -4.57, "asymmetry": 0.03, "isotope": "69Ga", "quadrupole_coupling_size_MHz": 18.9, "highest_NQR_line_MHz": 9.46}}}, "ground_state": {"method": "r²SCAN", "program": "dft", "energy_above_hull_meV_per_atom": 76, "magnetic_order": "none"}, "notes_on_the_results": {"notes": ["By Löwdin's projections in the DFT code, Pt's d orbitals hold 9.00 electrons, and dxy + dx²−y² − (dxz + dyz)/2 − dz² is −0.08, with z along the axis of Vzz. These counts move charge from anions to cations, so they compare only between sites with like neighbours, and to about 0.03 electron. A positive imbalance makes Vzz more positive, but uneven p orbitals, which aren't counted, often outweigh it.", "The gradient at Pt is what is left of large parts that cancel.", "At Sc and Ga, a coarser mesh of k-points may change the gradient by up to a quarter, or by 0.04 × 10²¹ V/m² where it is small."]}, "run_times": {"this_property": ["r²SCAN single point with electric field gradients (10 atoms, 2,304 k-points): 50 s on 16 vCPUs (Intel Xeon).", "r²SCAN single point with electric field gradients on a coarser k-mesh as a check (10 atoms, 1,152 k-points): 2.3 min on 4 vCPUs (Intel Xeon).", "r²SCAN single point (10 atoms, 480 k-points): 30 s on 16 vCPUs (Intel Xeon).", "Together these used 31 vCPU-minutes."]}}